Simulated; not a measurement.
{"formula": "SrTa4S8", "space_group": "P-1", "property": "band gap", "method": {"name": "HSE06, without phonons or spin–orbit coupling, but for the values that name the coupling", "program": "our DFT code", "known_error": "In our tests HSE06 closed several narrow gaps, of up to 0.3 eV, and an optical one of 0.75 eV. A zero can also be false where the real crystal has a lower symmetry."}, "notes": ["The calculation keeps the crystal's symmetry, so it could miss a gap that needs orbitals or charges to order, or atoms to pair."], "values": {"band_gap_eV": 0.0, "band_gap_with_spin_orbit_eV": 0.0}, "structure": {"cell": {"a": 5.809, "b": 6.704, "c": 13.551, "alpha": 97.11, "beta": 94.37, "gamma": 90}, "sites": [["Sr", "2i", 0.1893, 0.249, 0.4963], ["Ta", "2i", 0.212, 0.8193, 0.7782], ["Ta", "2i", 0.2174, 0.3196, 0.778], ["Ta", "2i", 0.2896, 0.4279, 0.2226], ["Ta", "2i", 0.2893, 0.9334, 0.2225], ["S", "2i", 0.0263, 0.5379, 0.6601], ["S", "2i", 0.0265, 0.0421, 0.6602], ["S", "2i", 0.0653, 0.0987, 0.8901], ["S", "2i", 0.0649, 0.5963, 0.89], ["S", "2i", 0.4361, 0.1522, 0.1088], ["S", "2i", 0.4311, 0.6524, 0.1095], ["S", "2i", 0.4671, 0.7099, 0.3392], ["S", "2i", 0.4854, 0.2099, 0.3397]], "relaxed_in": "r²SCAN+rVV10", "starting_structure": "a guess, made by putting other elements into another crystal's structure, and relaxing or resizing it with learned potentials"}, "ground_state": {"method": "r²SCAN+rVV10", "program": "our DFT code", "energy_above_hull_meV_per_atom": 31, "band_gap_eV": 0.0, "band_gap_with_spin_orbit_eV": 0.0, "magnetic_order": "none"}, "notes_on_the_results": {"notes": ["When HSE06 is made self-consistent with spin–orbit coupling, there is still no gap.", "The remaining notes are on the crystal's structure and ground state.", "An estimate puts this formula's other structure higher. It rests on a stored DFT result in ABINIT's r²SCAN, shifted by a fit to the scale of our DFT code's r²SCAN+rVV10. Only the shift depends on a structure that a learned potential relaxed."]}, "run_times": {"this_property": ["Our DFT code, HSE06 single point with band energies (26 atoms, 32 k-points, bands at 12 k-points): 51 s on 32 vCPUs (AMD EPYC).", "Our DFT code, HSE06 single point (26 atoms, 32 k-points): 35 s on 32 vCPUs (AMD EPYC).", "Our DFT code, r²SCAN+SOC single point with band energies (26 atoms, 60 k-points, with a search for the band edges over many further k-points): 79 s on 16 vCPUs (AMD EPYC).", "Our DFT code, HSE06+SOC single point with band energies (26 atoms, 32 k-points, bands at 3 k-points): 23 min on 8 vCPUs (AMD EPYC).", "Our DFT code, r²SCAN single point, 2 runs (26 atoms): 9 s (24 k-points) and 34 s (168 k-points) on 16 vCPUs (AMD EPYC).", "Our DFT code, r²SCAN single point with band energies (26 atoms, 96 k-points, bands at 232 k-points): 61 s on 16 vCPUs (AMD EPYC).", "Together these used 4.7 vCPU-hours."]}}